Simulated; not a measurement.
{"formula": "Ge", "space_group": "Fd-3m", "property": "point defect", "of": {"defect": "interstitial Na"}, "method": {"name": "DD-RSH-CAM supercell at one k-point, with the atoms relaxed from where r²SCAN left them after a search in PBEsol, and corrected for its size, with r²SCAN's changes of energy in a larger supercell of 128 atoms", "program": "VASP 6.6.1, with our DFT code for the band gap and the permittivities, and pydefect 0.10.1 for the correction", "known_error": "This sort of defect wasn't checked systematically, but donors' levels deeper than 0.1 eV were 0.4 eV from measured ones on average, and anion vacancies' 0.2 eV; those tests had no larger supercell and no relaxation in the hybrid. This method failed a later check on impurities in Ge, which was that check's only host with a gap under 1 eV. It missed 3 of 7 measured levels, and we allowed at most a fifth. With each missed one put at a band edge, it was off by 30% of the gap on average, and a guess of mid-gap by 38%. That leaves out 23 more, which it hadn't settled or hadn't been run for."}, "notes": ["A shallow level's depth isn't the hybrid's own, since the model takes its mass and permittivity from the study in r²SCAN."], "caution": "Some of these results are doubtful; see the notes after them.", "values": {"host_band_gap_eV": 0.69, "stable_charges": [1, 0], "transition_levels": [{"charges": "+1/0", "above_valence_band_eV": 0.69, "below_conduction_band_eV": 0.0, "kind": "shallow donor"}]}, "structure": {"origin_choice": 2, "cell": {"a": 5.673}, "sites": [["Ge", "8a", 0.125, 0.125, 0.125]], "relaxed_in": "r²SCAN", "starting_structure": "a measured one from the Crystallography Open Database"}, "ground_state": {"method": "r²SCAN", "program": "our DFT code", "energy_above_hull_meV_per_atom": 0, "magnetic_order": "none"}, "notes_on_the_results": {"notes": ["Charges from +1 to −1 were calculated, in a supercell of 54 atoms whose images lie 12.0 Å apart. There, at one mean-value k-point, away from Γ, VASP relaxed six defect structures with PBEsol, and then, with r²SCAN, the best at each charge that the defect held. A relaxation stops, often at its first step in the second functional, once it is predicted to gain under 4 meV more in the first or 8 meV in the second, and that gain is counted. One that runs out of steps may have up to 50 meV left. The size correction (after Kumagai and Oba) uses a static permittivity of 17.5. Across a direct gap of only 0.37 eV that permittivity may be too large, and so the correction too small.", "VASP then relaxed the perfect cell and three of the defect's structures in DD-RSH-CAM, on the same lattice. The perfect cell's atoms hardly moved. The valence-band top is the perfect cell's highest level, moved by r²SCAN's step from its k-point to the true top, and the gap of 0.7 eV is DD-RSH-CAM's by our DFT code. DD-RSH-CAM's share of exact exchange falls from 100% at short range to 6% at long range, which is the inverse of the crystal's electronic permittivity, and is half way between at 0.4 Å.", "With r²SCAN, VASP also relaxed the states that are stable or nearly so in a larger supercell, of 128 atoms whose images lie 16.0 Å apart, and corrected them likewise. That changed their energies by −0.02 eV at +1. DD-RSH-CAM wasn't run in that cell, and its energies at those charges are given the same changes.", "As the Fermi level rises through the gap, the defect's charge goes from +1 to 0. (+1/0) is shallow: no deeper state of its electron was found, and a hydrogen-like model with a calculated band mass of 0.048 free-electron masses binds it by under 0.01 eV. No negative state was found to be stable in the gap.", "Counting from the valence-band top, the study from r²SCAN's energies, in HSE06's gap of 0.8 eV, has (+1/0) shallow, under 0.01 eV from the conduction-band bottom by a hydrogen-like model.", "At a charge of +1, it has 10 Ge at 2.58 to 2.89 Å.", "In DD-RSH-CAM some of the charge is in a band at a charge of 0 and −1, so those are left out.", "The defect's own relaxation in DD-RSH-CAM gained 0.00 eV at +1.", "These further numbers aren't settled. A state at a charge of 0 isn't counted, since some of the charge is in a band. If it is counted, then by DD-RSH-CAM's own states, at +1, 0 and −1, (+1/0) lies 0.46 eV inside the conduction band. The energy of so spread an electron depends on the cell. At its one k-point, the perfect crystal's lowest empty level lies 0.71 eV above the conduction-band bottom, and the electron gains up to 0.10 eV by exchange with itself.", "Only its likeliest places were calculated, so a lower one may have been missed. With so narrow a gap in r²SCAN the bands are far from parabolic, so the band mass is rough, and so is a shallow level's depth. Only the nearest neighbours are listed, so longer bonds may be left out.", "The functionals r²SCAN, HSE06 and DD-RSH-CAM agree that this defect can turn positive (a donor level), and that it is stable at a charge of +1 and 0. A level counts here however deep it is, and needn't dope the crystal. The one level that can be compared is (+1/0): r²SCAN, HSE06 and DD-RSH-CAM make it shallow by the same hydrogen-like model, and differ by 1% of the gap. These results aren't independent: each hybrid starts from r²SCAN's structures and spins and tries no other charge, and r²SCAN takes HSE06's band edges.", "Across a series of dopants between the atoms in this crystal, r²SCAN, HSE06 and DD-RSH-CAM mostly agree on the trend of the levels that all three give as values. Among 8 dopants, 22 pairs of those levels have the same charges and lie at least 5% of the gap apart in some functional, and all three put 20 of these pairs in the same order. That leaves out any level that one of them doesn't settle, on which they may agree less. On whether a dopant can turn positive, negative, both or neither anywhere in the gap, they agree for 12 of the 14 whose stable charges all three give.", "The remaining notes are on the crystal's structure and ground state.", "In r²SCAN, a gap as narrow as this crystal's is often half the real one, or less."]}, "run_times": {"this_property": ["Our DFT code, r²SCAN DFPT permittivity and Born charges with their ground state (2 atoms, 9×9×9 k-mesh, further k-points of its own for the field's response): 17 s on 4 vCPUs (Intel Xeon).", "Our DFT code, RPA@r²SCAN dielectric matrix at one q-point with its ground state (2 atoms, 2×2×2 k-mesh, 410 empty bands, 150 eV screening cutoff): 4 s on 4 vCPUs (Intel Xeon).", "Our DFT code, DD-RSH-CAM single point (2 atoms, 7×7×7 k-mesh): 5 s on 16 vCPUs (AMD EPYC).", "Our DFT code, DD-RSH-CAM's screened stand-in single point with band energies (2 atoms, 7×7×7 k-mesh, bands at 3 k-points): 13 s on 16 vCPUs (AMD EPYC).", "Our DFT code, r²SCAN single point (2 atoms, 6×6×6 k-mesh): 4 s on 4 vCPUs (Intel Xeon).", "Our DFT code, HSE06 single point with band energies (2 atoms, 7×7×7 k-mesh, bands at 3 k-points): 10 s on 16 vCPUs (AMD EPYC).", "Our DFT code, r²SCAN single point with band energies (2 atoms, 7×7×7 k-mesh, bands at 4 k-points): 5 s on 4 vCPUs (Intel Xeon).", "Our DFT code, r²SCAN DFPT Γ-point phonons, permittivity and Born charges with their ground state (2 atoms, 9×9×9 k-mesh, further k-points of its own for the field's response): 20 s on 4 vCPUs (Intel Xeon).", "pydefect, finite-size charge corrections, 9 runs: 2 to 3 s each on 4 vCPUs (AMD EPYC), summing to 21 s.", "Its runs, timed or not, include those on the perfect crystal, and the semilocal search for the defect's structures."]}}